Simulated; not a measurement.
{"formula": "C18H14N2O4Zn", "space_group": "C2/c", "property": "effective masses", "method": {"name": "r²SCAN+rVV10 without spin–orbit coupling or phonons, as the bare bands' conductivity masses, averaged over each edge's carriers at 300 K", "program": "The DFT code and BoltzTraP2 26.3.1"}, "notes": ["A carrier's mass is the harmonic mean over directions.", "The distance to the next band is the least at one k-point, among the states within 0.1 eV of the edge.", "Values are capped at 50 mₑ. A heavier mass is only rough, and the interpolation's noise can make it far too light.", "Coordinates of k are in the reciprocal axes of the conventional cell.", "The remaining notes are on the crystal's structure and ground state.", "The gap in r²SCAN+rVV10 is typically 20 to 30% too narrow, by our tests."], "caution": "Some of these results are doubtful; see the notes after them.", "structure": {"cell": {"a": 20.093, "b": 6.247, "c": 13.754, "beta": 110.12}, "sites": [["N", "8f", 0.0535, 0.2167, 0.1853], ["H", "8f", 0.0284, 0.0028, 0.8602], ["H", "8f", 0.0401, 0.2735, 0.5812], ["H", "8f", 0.1401, 0.4187, 0.2254], ["H", "8f", 0.1638, 0.1881, 0.5936], ["H", "8f", 0.148, 0.0747, 0.8682], ["H", "8f", 0.2156, 0.1666, 0.1687], ["H", "8f", 0.2409, 0.373, 0.548], ["Zn", "4e", 0, 0.4112, 0.25], ["C", "8f", 0.026, 0.027, 0.1458], ["C", "8f", 0.0646, 0.123, 0.6134], ["C", "8f", 0.1205, 0.263, 0.1933], ["C", "8f", 0.1338, 0.0755, 0.6217], ["C", "8f", 0.1211, 0.4889, 0.9014], ["C", "8f", 0.1622, 0.1215, 0.1624], ["C", "8f", 0.1874, 0.3639, 0.9529], ["C", "8f", 0.1928, 0.1511, 0.9255], ["C", "8f", 0.245, 0.4616, 0.0276], ["O", "8f", 0.0709, 0.3868, 0.8326], ["O", "8f", 0.1174, 0.32, 0.4232]], "relaxed_in": "r²SCAN+rVV10", "starting_structure": "a measured one from the Crystallography Open Database"}, "values": {"electron_mass_mₑ": 6.7, "electron_masses_by_direction_mₑ": {"at 10° from the normal to the bc plane": 3.8, "along b": 8.4, "at 10° from c": 15}, "electron_density_of_states_mass_mₑ": 6.7, "effective_density_of_conduction_states_at_300_K_per_cm3": 4.4e+20, "conduction_bottom_at": "zone-boundary point k = (1, 0, 0)", "distance_to_the_next_conduction_band_eV": 0.0, "hole_mass_mₑ": 14, "hole_masses_by_direction_mₑ": {"along [101]": 5.2, "along b": "over 50", "at 20° from c": "over 50"}, "hole_density_of_states_mass_mₑ": 15, "effective_density_of_valence_states_at_300_K_per_cm3": 1.4e+21, "valence_top_at": "near k = (0, 0.27, 0)", "distance_to_the_next_valence_band_eV": 0.0}, "ground_state": {"method": "r²SCAN+rVV10", "program": "dft", "energy_above_hull_meV_per_atom": 190, "magnetic_order": "none"}, "notes_on_the_results": {"notes": ["Holes, whose edge lies at a point near k = (0, 0.27, 0): 5.20 mₑ along [101], 51 along b and 300 at 20° from c, with a harmonic mean of 13.9. Their density-of-states mass, with all bands and valleys, is 14.7 mₑ. At the edge's own wavevector, the next band lies 0.10 eV lower. Among the states within 0.1 eV of the edge, that vertical distance falls to zero.", "HSE06 puts the valence top at zone-boundary point k = (1, 0, 0), so the holes' masses may differ from these.", "The interpolation failed our checks on a uniform k-mesh of 81 points, so these masses are from one of 225, with any finer points near the band edges.", "The remaining notes are on the crystal's structure and ground state.", "Its volume ends 7% smaller and its cell's c ends 7% shorter than in the measured structure from which it began. The calculation leaves out thermal and zero-point expansion."], "on_the_method": {"known_error": "We have no test on bands as narrow as its electrons' and holes', whose masses depend strongly on the functional, and whose real carriers often hop as small polarons."}}, "run_times": {"this_property": ["r²SCAN+rVV10 single point with band energies, 13 runs (78 atoms, 16 k-points): from 9 s (bands at 1 k-point) to 2.1 min (bands at 457 k-points) on 16 vCPUs (AMD EPYC), summing to 13 min.", "BoltzTraP2, band interpolation and Boltzmann transport, 2 runs (78 atoms, 11 bands): 4 s (261 irreducible k-points) and 10 s (1,247 irreducible k-points) on 4 vCPUs (AMD EPYC).", "Together these used 3.6 vCPU-hours."]}}